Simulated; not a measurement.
{"formula": "Ti5Mn4Fe", "space_group": "P4/mmm", "property": "surface energy and work function", "of": {"face": "(0 0 1)", "terminations": ["Ti, with Mn at 1.52 Å, Ti at 3.01 Å, Mn at 4.54 Å and Ti at 6.09 Å beneath it as cut", "Mn, with Ti at 1.49 Å, Mn at 3.02 Å, Ti at 4.57 Å and Fe at 6.03 Å beneath it as cut"]}, "method": {"name": "r²SCAN on a slab", "program": "dft", "known_error": "In our r²SCAN tests on four faces of Fe and Ni, work functions were 0.25 to 1.0 eV too low, and Fe's mean surface energy matched measurement; other magnets' are untested."}, "notes": ["The slab was started in the crystal's magnetic order, and no other was tried at the face.", "The surface stress is rough: in our test on one face of a metal, it went from 0.8 to 1.9 N/m with the mesh and the thickness.", "The moments are sizes, for each element's outermost atoms, however deep those lie. Each is within a sphere whose radius is about 0.4 of its atom's shortest bond, so a change in that bond at the face changes the value by that alone.", "The cut breaks 44.1 Ti–Mn (2.62 Å), 11.0 Mn–Mn (3.04 Å) and 11.0 Ti–Ti (3.01 Å) bonds per nm², for the two new faces together.", "The slab's two sides differ, so its energy and stress are their means, and any pair of numbers is in the order of the terminations.", "The slab is bare and stoichiometric. A learned potential (PET-OMat) chose its cut and starting positions, from which r²SCAN relaxed it, with its middle held. A reconstruction may have been missed, and no other thickness was tried.", "The remaining notes are on the crystal's structure and ground state.", "r²SCAN puts the magnetic metals Cr, Fe and Co too low in energy beside many of their compounds, so one that has been made can seem unstable, most of all where that element is among its competing phases.", "r²SCAN can give a metal moments that are too large, or that the real one lacks, and can choose the wrong order."], "structure": {"cell": {"a": 3.012, "c": 15.106}, "sites": [["Ti", "1a", 0, 0, 0], ["Ti", "2g", 0, 0, 0.1995], ["Ti", "2g", 0, 0, 0.4031], ["Mn", "2h", 0.5, 0.5, 0.1005], ["Mn", "2h", 0.5, 0.5, 0.3003], ["Fe", "1d", 0.5, 0.5, 0.5]], "relaxed_in": "r²SCAN", "starting_structure": "a calculated one from the Alexandria database", "slab": {"atoms": 10, "thickness_A": 15.1, "surface_cell": {"a": 3.01, "b": 3.01, "gamma": 90.0}}}, "values": {"mean_surface_energy_J_per_m2": 1.68, "work_function_eV": [3.57, 3.64], "mean_tensile_surface_stress_averaged_over_directions_N_per_m": 2.2, "outer_atoms_move_out_from_slab_middle_A": [{"Ti": -0.12}, {"Mn": 0.19}], "moment_within_spheres_of_topmost_atoms_μB": [{"Ti": 0.58, "Mn": 0.96, "Fe": 1.65}, {"Ti": 0.97, "Mn": 3.92, "Fe": 1.65}], "their_moment_within_spheres_in_the_crystal_μB": [{"Ti": 0.78, "Mn": 1.94, "Fe": 1.55}, {"Ti": 0.82, "Mn": 1.94, "Fe": 1.55}]}, "ground_state": {"method": "r²SCAN", "program": "dft", "energy_above_hull_meV_per_atom": 4, "magnetic_order": "ferrimagnetic"}, "notes_on_the_results": {"notes": ["Another cut of this face gives 1.69 J/m², as the mean of its two sides."]}, "run_times": {"this_property": ["The learned potential PET-OMat, first guess at the structure, which DFT may not use (10 atoms): 10 s on 4 vCPUs (AMD EPYC).", "The learned potential PET-OMat, screening and relaxations of candidate slabs, 3 runs (at most 96 atoms): from 34 s (1 face) to 2.4 min (15 faces) on 16 vCPUs (AMD EPYC), summing to 3.9 min.", "r²SCAN relaxation in a fixed cell, 4 runs (spin-polarised, cell with vacuum): from 39 s (10 atoms, 144 k-points, 6 steps) to 4.0 min (40 atoms, 36 k-points, 7 steps) on 16 vCPUs, summing to 7.7 min.", "r²SCAN single point, 7 runs (spin-polarised): from 31 s (10 atoms, 324 k-points, cell with vacuum) to 7.0 min (40 atoms, 72 k-points, cell with vacuum) on 16 vCPUs (Intel Xeon), summing to 15 min.", "Together these used 7.0 vCPU-hours.", "These runs were for 4 cuts of its faces together."]}}